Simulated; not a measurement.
{"formula": "EuAg2Al3", "space_group": "P6/mmm", "property": "orbital make-up of the electronic states", "method": {"name": "r²SCAN, with Löwdin's projections of the states", "program": "our DFT code", "known_error": "In our tests on 61 crystals, our DFT code and VASP agreed within 0.05 eV on a centre and 1 point on a share nine times in ten, but another choice of orbitals often changes a share by 10 to 60% of itself, and typically moves a centre by 0.1 eV, or by 0.3 for an early metal's d and 0.7 for a metal's p."}, "notes": ["Our DFT code projects the states on free atoms' orbitals, made orthogonal by Löwdin's method, and our own script averages over energy, so counts and shares are approximate.", "A shell's centre is the mean energy of the middle 80% of its filled states, over all its element's atoms, and its marks are the means around their 10% and 90% points. Its count includes its share of the bonds, so a formally empty shell has one too.", "Energies are from the Fermi level, and states are counted down to −12 eV, or −17 for Eu 5d and Al 3p. A shell may have gaps between its marks, so its centre is a mean and needn't be a level. Weight in a distant band can pull a mark far out, and the centre too.", "Densities of states are of both spins, and are converged to about 5%, except beside narrow peaks and in dips. Those at the Fermi level are averaged over about 0.1 eV, so beside a steep edge they take in its tail.", "The rest of the states lies in shells that aren't named, such as most elements' outer s, or in no orbital, as between the atoms. Most metals' empty p shells aren't projected on, so their neighbours' counts and shares take in part of that weight.", "The d shell of Eu is wide enough to take in part of the neighbours' states, so its weight in the filled states and at the Fermi level can be too high.", "These states are calculated without spin–orbit coupling, which would split Eu 4f.", "The remaining notes are on the crystal's structure and ground state.", "r²SCAN puts Eu's filled 4f levels too high, which narrows the gap of a compound of divalent Eu or closes it, and its volume can be 5% too small.", "r²SCAN can choose the wrong magnetic order in a metal."], "structure": {"cell": {"a": 5.565, "c": 4.38}, "sites": [["Eu", "1a", 0, 0, 0], ["Ag", "2c", "1/3", "2/3", 0], ["Al", "3g", 0.5, 0, 0.5]], "relaxed_in": "r²SCAN", "starting_structure": "a calculated one from the Materials Project"}, "values": {"filled_shells": {"Eu 5d": {"electrons_per_atom": 1.9, "centre_eV": -2.66, "lower_mark_eV": -7.1, "upper_mark_eV": -0.4}, "Eu 4f": {"electrons_per_atom": 6.8, "centre_eV": -0.35, "lower_mark_eV": -0.5, "upper_mark_eV": -0.2}, "Ag 4d": {"electrons_per_atom": 9.7, "centre_eV": -5.8, "lower_mark_eV": -6.6, "upper_mark_eV": -4.7}, "Al 3p": {"electrons_per_atom": 2.4, "centre_eV": -3.22, "lower_mark_eV": -7.3, "upper_mark_eV": -0.7}}, "states_at_the_fermi_level_per_eV_per_atom": 0.39, "mean_states_per_eV_per_atom_in_ranges_from_the_fermi_level": {"−1.5 to 0 eV": 1.14, "−0.3 to 0 eV": 1.16, "0 to 0.3 eV": 0.28, "0 to 1.5 eV": 0.32}, "shares_at_the_fermi_level_percent": {"Eu 4f": 36, "Al 3p": 33, "Eu 5d": 17, "Ag 4d": 4, "the rest": 9}, "states_at_the_fermi_level_per_eV_per_atom_of_its_element": {"Eu 5d": 0.41, "Eu 4f": 0.85, "Ag 4d": 0.045, "Al 3p": 0.26}}, "ground_state": {"method": "r²SCAN", "program": "our DFT code", "energy_above_hull_meV_per_atom": 0, "magnetic_order": "antiferromagnetic"}, "notes_on_the_results": {"notes": ["Within 1.5 eV of the Fermi level the density of states, per eV and atom and averaged over about 0.1 eV, is highest (4.59) at −0.35 eV. It stays above half of that from −0.47 to −0.23 eV. Within 1.5 eV of the Fermi level it is lowest (0.22) at +0.40 eV."]}, "run_times": {"this_property": ["Our DFT code, r²SCAN single point with density of states (12 atoms, 256 k-points, 1,568-point k-mesh for the density of states, spin-polarised): 22 s on 16 vCPUs (Intel Xeon)."]}}